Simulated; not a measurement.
{"formula": "Ag2ZnAuCl6", "space_group": "P1", "property": "refractive index and optical absorption", "method": {"name": "r²SCAN+rVV10 by independent particles, moved to HSE06's gap, without excitons, local fields, phonons or spin–orbit coupling", "program": "dft", "known_error": "We have no test on magnets, and in our tests on 54 other crystals with direct gaps over 1.2 eV, it missed the refractive index measured below the gap by 3% on average."}, "notes": ["The onsets share the error of HSE06's gap. We have no test on such magnets, and in our tests on 44 magnetic insulators of 3d metals HSE06 missed the measured gap by 0.7 eV on average.", "The remaining notes are on the crystal's structure and ground state.", "Without a U, the gap in r²SCAN+rVV10 of a compound with moments on an open d shell can be several times too narrow.", "r²SCAN+rVV10 can choose the wrong magnetic order, or give one to a crystal that really has none."], "caution": "Some of these results are doubtful; see the notes after them.", "structure": {"cell": {"a": 4.878, "b": 6.401, "c": 8.3, "alpha": 77.81, "beta": 82.79, "gamma": 72.65}, "sites": [["Ag", "1a", 0, 0, 0], ["Ag", "1a", 0.3379, 0.5621, 0.9309], ["Zn", "1a", 0.9886, 0.4389, 0.2996], ["Au", "1a", 0.4652, 0.1246, 0.6053], ["Cl", "1a", 0.174, 0.8617, 0.685], ["Cl", "1a", 0.4091, 0.1481, 0.3171], ["Cl", "1a", 0.4901, 0.121, 0.8954], ["Cl", "1a", 0.7239, 0.4152, 0.5419], ["Cl", "1a", 0.8418, 0.4527, 1.0449], ["Cl", "1a", 1.1376, 0.7451, 0.2684]], "relaxed_in": "r²SCAN+rVV10", "starting_structure": "a calculated one from the Alexandria database"}, "values": {"refractive_index_at_long_wavelengths": 2.07, "electronic_permittivity": 4.27, "refractive_index_at_589_nm": 1.93, "refractive_index_at_589_nm_by_polarisation": {"at 13° from c": 1.6, "at 47° from a": 1.94, "at 35° from b": 2.2}, "birefringence_at_long_wavelengths": 0.395, "birefringence_at_589_nm": 0.608, "abbe_number": null, "onset_of_direct_absorption_at_1_per_μm_eV": 1.74, "onset_above_band_gap_eV": 0.04, "onset_of_direct_absorption_at_10_per_μm_eV": 1.74, "direct_absorption_at_589_nm_per_μm": 0, "efficiency_of_an_ideal_solar_cell_0.5_μm_thick_by_direct_absorption_percent": 13.9}, "ground_state": {"method": "r²SCAN+rVV10", "program": "dft", "energy_above_hull_meV_per_atom": 80, "magnetic_order": "antiferromagnetic"}, "notes_on_the_results": {"notes": ["Every transition is moved up by 0.95 eV, which makes the least direct gap 1.74 eV, as in HSE06. The band gap in HSE06 is 1.70 eV, and without phonons nothing is absorbed between the two.", "The transition across r²SCAN+rVV10's least direct gap is weak: its Kane energy 2|p|²/m is 0.07 eV, as a mean over polarisations. No transition at that point up to 3.0 eV higher has a mean Kane energy of 1 eV. But absorption is strong just above that gap, so the transition across the least direct gap doesn't describe the edge.", "The polarisations' onsets lie close together: their spread, from where one reaches 1 per μm to where all do, is 0.01 eV.", "Up to 9 eV, the mean ε₂, smoothed by 0.1 eV, has peaks of 0.92 at 2.6 eV, 0.92 at 3.5 eV and 2.1 at 5.0 eV.", "The mean index rises by 0.6191 from 656 to 486 nm, for an Abbe number of 1.5, which doesn't count, since the crystal absorbs at or near those wavelengths.", "Sunlight (AM1.5G) offers 22.4 mA/cm² above the band gap of 1.70 eV, of which a film 500 nm thick on a mirror, with no reflection at its front, absorbs 10.9. With only the radiative loss of a perfect absorber with that gap, a film's efficiency would be 13.9%. That is as uncertain as the absorption near the edge.", "The shift exceeds the gap that it corrects, so the strength of the absorption near the edge is uncertain. Where that absorption is strong, the index is uncertain too, even at long wavelengths. In a magnet one shift for all transitions is crude, and those within an ion's own shell, which colour many such crystals, are missing. If p, d or f levels of Au form a band edge, spin–orbit coupling mixes them, which can brighten a weak or forbidden transition, though not one that parity forbids.", "The remaining notes are on the crystal's structure and ground state.", "The crystal's relaxation moved far from the starting structure.", "A non-collinear magnetic order, of which none was calculated, is likely to be lower."]}, "run_times": {"this_property": ["HSE06 single point with band energies (20 atoms, 24 k-points, bands at 10 k-points, spin-polarised): 52 s on 32 vCPUs (AMD EPYC).", "r²SCAN+rVV10 single point with independent-particle optics (20 atoms, 80 k-points, 40-point k-mesh for the optics, 200 bands, k·p interpolation between the k-points, spin-polarised): 69 s on 16 vCPUs (AMD EPYC).", "r²SCAN+rVV10 single point with independent-particle optics (20 atoms, 80 k-points, 1 k-point for the optics, 30 empty bands, spin-polarised): 89 s on 16 vCPUs (AMD EPYC).", "Together these used 70 vCPU-minutes."]}}